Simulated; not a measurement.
{"formula": "GdAl3(BO3)4", "space_group": "R32", "property": "band gap and magnetic moments under pressure", "method": {"name": "r²SCAN, from cells of slightly less and more volume with the shape and atoms relaxed, at 0 K", "program": "dft", "known_error": "In our tests of r²SCAN on nine mostly stiff crystals without moments, the gap's dE/d ln V was on average 1.0 eV from the measured one and its dE/dP 7 meV per GPa, though a soft crystal's error per GPa can be many times that, and those tests say nothing of a magnet's slopes."}, "notes": ["The remaining notes are on the crystal's structure and ground state.", "The gap in r²SCAN is typically 20 to 30% too narrow, by our tests.", "r²SCAN can choose the wrong magnetic order, or give one to a crystal that really has none."], "caution": "Some of these results are doubtful; see the notes after them.", "structure": {"cell": {"a": 9.307, "c": 7.253}, "sites": [["Gd", "3a", 0, 0, 0], ["Al", "9d", 0.556, 0, 0], ["B", "3b", 0, 0, 0.5], ["B", "9e", 0.4424, 0, 0.5], ["O", "9e", 0.5908, 0, 0.5], ["O", "9e", 0.8513, 0, 0.5], ["O", "18f", 0.0335, 0.2185, 0.1898]], "relaxed_in": "r²SCAN", "starting_structure": "a measured one from the Crystallography Open Database"}, "values": {"gap_slope_with_pressure_meV_per_GPa": 31.5, "gap_slope_with_log_volume_eV": -6.12, "least_direct_gap_slope_with_log_volume_eV": null, "log_moment_slope_with_log_volume": 0.01, "hydrostatic_bulk_modulus_GPa": 194}, "ground_state": {"method": "r²SCAN", "program": "dft", "energy_above_hull_meV_per_atom": 0, "band_gap_eV": 4.47, "magnetic_order": "ferromagnetic", "kind_of_order_is_decided_in_this_method": false}, "notes_on_the_results": {"notes": ["With 2% less and more volume (steps of 0.02 in ln V), and the shape and atoms relaxed, in the same magnetic order, the pressure changes by +4.04 and −3.73 GPa, which is a bulk modulus of 194 GPa. Each 1% of volume changes a by 0.22% and c by 0.55%.", "The r²SCAN gap changes by +117 meV when squeezed and by −128 meV when stretched, so dE/d ln V is −6.12 eV and dE/dP is 31.5 meV per GPa.", "The least direct gap changes by +117 meV when squeezed and by −133 meV when stretched. Those make no single slope. The squeezed side alone gives a dE/d ln V of −5.84 eV and the stretched side −6.67, and neither counts as a result.", "The integral of the spin density's size, which is 0.35 μB per atom, changes by −0.03% when squeezed and by +0.03% when stretched, so d ln m/d ln V is 0.01. The net moment doesn't change.", "The remaining notes are on the crystal's structure and ground state.", "The magnetic order is undecided, since the lowest states are too close to rank with confidence."]}, "run_times": {"this_property": ["r²SCAN relaxation in a fixed cell, 5 runs (20 atoms, 208 k-points, spin-polarised): from 18 s (1 step) to 45 s (6 steps) on 16 vCPUs (AMD EPYC), summing to 2.2 min.", "r²SCAN single point with band energies, 3 runs (20 atoms, 208 k-points, spin-polarised): from 16 s (bands at 33 k-points) to 18 s (bands at 34 k-points) on 16 vCPUs (AMD EPYC), summing to 52 s.", "Together these used 49 vCPU-minutes."]}}